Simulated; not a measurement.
{"formula": "C14H10FNO2", "space_group": "P-1", "property": "band gap", "method": {"name": "HSE06, without phonons or spin–orbit coupling, but for the values that name the coupling", "program": "dft", "known_error": ""}, "notes": ["Coordinates of k are in the reciprocal axes of the conventional cell."], "values": {"band_gap_eV": 3.25, "gap_type": "indirect", "valence_top_at": "zone-boundary point k = (0.5, 0, 0.5)", "conduction_bottom_at": "zone-boundary point k = (0.5, 0.5, 0)", "least_direct_gap_eV": 3.31, "least_direct_gap_at": "zone-boundary point k = (0.5, 0.5, 0.5)", "band_gap_with_spin_orbit_eV": 3.25}, "structure": {"cell": {"a": 6.868, "b": 7.901, "c": 9.856, "alpha": 90.2, "beta": 83.18, "gamma": 74.99}, "sites": [["C", "2i", 0.0514, 0.2145, 0.4885], ["C", "2i", 0.0844, 0.3311, 0.3883], ["C", "2i", 0.1801, 0.5762, 0.1847], ["C", "2i", 0.1964, 0.1462, 0.5746], ["C", "2i", 0.2135, 0.8977, 0.1779], ["C", "2i", 0.2183, 0.737, 0.1192], ["C", "2i", 0.239, 0.0305, 0.0907], ["C", "2i", 0.2507, 0.5285, 0.9466], ["C", "2i", 0.2524, 0.7094, 0.9785], ["C", "2i", 0.2666, 0.3814, 0.3719], ["C", "2i", 0.2702, 1.0036, 0.9487], ["C", "2i", 0.2793, 0.841, 0.8906], ["C", "2i", 0.3799, 0.1923, 0.5584], ["C", "2i", 0.4119, 0.3043, 0.4568], ["H", "2i", 0.034, 0.6152, 0.6751], ["H", "2i", 0.0206, 0.5965, 0.2258], ["H", "2i", 0.0918, 0.8206, 0.5007], ["H", "2i", 0.1684, 0.0569, 0.6532], ["H", "2i", 0.1875, 0.9219, 0.2877], ["H", "2i", 0.2343, 0.1582, 0.1331], ["H", "2i", 0.2885, 0.1117, 0.8851], ["H", "2i", 0.3043, 0.816, 0.7808], ["H", "2i", 0.4539, 0.5146, 0.2652], ["H", "2i", 0.4979, 0.1415, 0.6225], ["O", "2i", 0.208, 0.451, 0.0638], ["O", "2i", 0.2834, 0.4504, 0.8361], ["N", "2i", 0.3081, 0.5054, 0.2819], ["F", "2i", 0.4067, 0.655, 0.5638]], "relaxed_in": "r²SCAN+rVV10", "starting_structure": "a measured one from the Crystallography Open Database"}, "ground_state": {"method": "r²SCAN+rVV10", "program": "dft", "energy_above_hull_meV_per_atom": 246, "band_gap_eV": 2.43, "magnetic_order": "none"}, "notes_on_the_results": {"notes": ["Spin–orbit coupling doesn't change the gap in r²SCAN on this structure, and so is taken not to change HSE06's.", "The remaining notes are on the crystal's structure and ground state.", "Its volume ends 7% smaller than in the measured structure from which it began. The calculation leaves out thermal and zero-point expansion."]}, "run_times": {"this_property": ["HSE06 single point with band energies (56 atoms, 24 k-points, bands at 4 k-points): 74 s on 32 vCPUs (Intel Xeon).", "r²SCAN single point, 2 runs (56 atoms): 4 s (24 k-points) and 34 s (80 k-points) on 16 vCPUs.", "r²SCAN single point with band energies, 3 runs (56 atoms, 24 k-points): from 9 s (bands at 45 k-points) to 30 s (bands at 66 k-points) on 16 vCPUs, summing to 60 s.", "r²SCAN+SOC single point with band energies (56 atoms, 24 k-points, with a search for the band edges over many further k-points): 45 s on 16 vCPUs (Intel Xeon).", "Together these used 78 vCPU-minutes.", "Of these, the runs added for a study of the band edges with spin–orbit coupling (methods run: r²SCAN, r²SCAN+SOC) used 38 vCPU-minutes.", "A calculation may also rest on runs that weren't added for it."]}}